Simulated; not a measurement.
{"formula": "MgCd2ZnO4", "space_group": "Imma", "property": "point defect", "of": {"defect": "F on O's site", "site": ["O", "8h", 0, 0.0206, 0.2577]}, "method": {"name": "HSE06 supercell at one k-point, with the atoms held where r²SCAN left them after a search in PBEsol, and corrected for its size", "program": "VASP 6.6.1, with our DFT code for the band gap and the permittivities, and pydefect 0.10.1 for the correction", "known_error": "Twenty donors' levels were 0.13 eV from measured ones on average, but the eight deeper than 0.1 eV were 0.3 off and the worst 1.2."}, "notes": ["Charges from +1 to −1 were calculated, in a supercell of 96 atoms whose images lie 11.0 Å apart. There, at one mean-value k-point, away from Γ, VASP relaxed eleven defect structures with PBEsol, and then, with r²SCAN, the best at each charge that the defect held. A relaxation stops, often at its first step in the second functional, once it is predicted to gain under 4 meV more in the first or 8 meV in the second, and that gain is counted. One that runs out of steps may have up to 50 meV left. The size correction (after Kumagai and Oba) uses a static permittivity of 17.7 to 18.5 by axis. Of two sites it is on the one that is lowest at a charge of +1, by 0.01 eV in PBEsol. Its other charges were started only there, and on another site its levels may differ.", "Only the nearest neighbours are listed, so longer bonds may be left out.", "A shallow level's depth isn't the hybrid's own, since the model takes its mass and permittivity from the study in r²SCAN.", "The remaining notes are on the crystal's structure and ground state.", "The gap of an oxide of Zn, Cd, In or tetravalent Sn in r²SCAN is often half the real one."], "caution": "Some of these results are doubtful; see the notes after them.", "values": {"host_band_gap_eV": 1.92, "stable_charges": [1, 0], "further_charges_may_be_stable": true, "transition_levels": [{"charges": "+1/0", "above_valence_band_eV": 1.92, "below_conduction_band_eV": 0.0, "kind": "shallow donor"}]}, "structure": {"cell": {"a": 6.327, "b": 6.345, "c": 8.975}, "sites": [["Mg", "4c", 0.25, 0.25, 0.25], ["Cd", "4a", 0, 0, 0], ["Cd", "4d", 0.25, 0.25, 0.75], ["Zn", "4b", 0, 0, 0.5], ["O", "8h", 0, 0.0206, 0.2577], ["O", "8i", 0.2314, 0.25, 0.4894]], "relaxed_in": "r²SCAN", "starting_structure": "a calculated one from the Alexandria database"}, "ground_state": {"method": "r²SCAN", "program": "our DFT code", "energy_above_hull_meV_per_atom": 77, "magnetic_order": "none"}, "notes_on_the_results": {"notes": ["VASP then ran HSE06 on two of the defect's structures and on the perfect cell, with the atoms held. Those are the states that were stable in r²SCAN or might become so, and the hybrid hasn't tested any other charge. The valence-band top is the perfect cell's highest level, moved by r²SCAN's step from its k-point to the true top, and the gap of 1.9 eV is HSE06's by our DFT code.", "As the Fermi level rises through the gap, the defect's charge goes from +1 to 0. (+1/0) is shallow: no deeper state of its electron was found, and a hydrogen-like model with a calculated band mass of 0.21 free-electron masses binds it by under 0.01 eV. No negative state was found to be stable in the gap.", "Counting from the valence-band top, the study from r²SCAN's energies, in the same gap, has (+1/0) shallow, under 0.01 eV from the conduction-band bottom by a hydrogen-like model.", "At a charge of +1, it has 2 Mg at 2.16 Å, 1 Zn at 2.37 Å and 3 Cd at 2.41 to 2.51 Å, where O had 2 Mg at 2.15 Å, 1 Zn at 2.18 Å and 3 Cd at 2.33 Å.", "In HSE06 some of the charge is in a band at a charge of 0, so that state is left out.", "At a charge of −1 the extra electrons spread widely from each of the search's usual starting structures that settled in PBEsol, whose conduction band lies too low. So four distorted starting structures were relaxed again at a k-point where that band lies 0.98 eV higher. None gave a settled structure with those electrons localised in the gap. A DX centre isn't ruled out.", "These further numbers aren't settled. A state at a charge of 0 isn't counted, since some of the charge is in a band. If it is counted, then by HSE06's own states, at +1 and 0, (+1/0) lies 0.81 eV inside the conduction band. The energy of so spread an electron depends on the cell. At its one k-point, the perfect crystal's lowest empty level lies 1.08 eV above the conduction-band bottom, and the electron gains up to 0.12 eV by exchange with itself."]}, "run_times": {"this_property": ["Our DFT code, r²SCAN single point (16 atoms, 4×4×4 k-mesh): 14 s on 4 vCPUs (Intel Xeon Platinum 8488C).", "Our DFT code, HSE06 single point with band energies, 2 runs (16 atoms, 75 k-points): 45 s (bands at 3 k-points) and 59 s (bands at 1 k-point) on 16 vCPUs (AMD EPYC).", "Our DFT code, r²SCAN single point with band energies (16 atoms, 5×5×5 k-mesh, bands at 4 k-points): 6 s on 16 vCPUs (AMD EPYC).", "Our DFT code, r²SCAN DFPT Γ-point phonons, permittivity and Born charges with their ground state (16 atoms, 5×5×5 k-mesh, 7×7×7 k-mesh for the density and further k-points of its own for the field's response): 96 s on 16 vCPUs (AMD EPYC).", "pydefect, finite-size charge corrections, 11 runs: 2 s each on 4 vCPUs, summing to 22 s.", "Its runs, timed or not, include those on the perfect crystal, and the semilocal search for the defect's structures."]}}